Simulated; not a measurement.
{"material": "amorphous Al₈₁Hf₁₉ oxide", "family": "amorphous high-κ oxides", "design": {"base": "Al", "second": "Hf", "second_percent": 19, "third": null, "third_percent": 0, "fourth": null, "fourth_percent": 0, "nitrogen": 0}, "nominal_atomic_percent": {"Al": 31.21, "Hf": 7.32, "O": 61.46}, "method": "One cell of this glass, which learned potentials quenched from the melt and DFT then relaxed. One cell's values scatter about the glass's. Springs kept the hot anions from pairing. So fast a quench leaves more disorder than a real glass has, and the composition may really crystallise or unmix. VASP then calculated the cells in r²SCAN+rVV10 at one k-point, without spin. A cell counts as relaxed if no force is over 0.15 eV/Å. A learned potential proposes how the ions follow a strain or a field, and directions in which it slides are pinned. That can leave one cell's modulus a fifth too high. The moduli are Voigt's averages, an upper bound. Neighbours are counted within 1.32 times the cation's usual distance to its three nearest anions, and their means are over the cations. The mean bond length averages each kind of bond's median. The formation energy is from the elements' crystals and molecules, whose runs had their own cutoff and k-meshes, with no correction. The electrons' responses are plain r²SCAN's. The spectrum is of independent electrons on a finer mesh, with the empty bands raised by HSE06's shift. Tauc's line is fitted where α is 30,000 to 200,000 per cm, and no gap is given where it ends well below the cells' lowest transitions. The index is at 633 nm, from ε∞ in a finite field, with that spectrum's dispersion.", "check_against_measurements": {"summary": "Against measurements on dense films and bulk glasses of oxides and oxynitrides, this method's mean error, and its root-mean-square error in a change, were: density 1% low and 5% (45 cases); Young's modulus 18% low and 21% (29 cases); index 1% high and 3% (34 cases); dielectric constant κ 3% low and 37% (76 cases); Tauc gap 13% low and 23% (31 cases, and 1 with no value). Over amorphous materials of all sorts, they were 1% high and 2% for 50 bond lengths, and 1% high and 13% for 53 coordination numbers. No formation energy or thermal conductivity was compared.", "properties": {"density": {"bar": "met", "least_change_taken_as_resolved": "12%"}, "Young's modulus": {"bar": "missed, with an error in a change of 21% (23% among films), against a bar of 11% and 64% for predicting no change", "least_change_taken_as_resolved": "26%"}, "refractive index": {"bar": "missed, with an error in a change of 4.1% among films, against a bar of 3.5% and 19% for predicting no change", "least_change_taken_as_resolved": "7%"}, "dielectric constant κ": {"bar": "missed, with an error in a change of 37% (45% among films), against a bar of 15% and 90% for predicting no change", "least_change_taken_as_resolved": "57%"}, "Tauc gap": {"bar": "missed, with an error in a change of 23%, against a bar of 9% and 39% for predicting no change", "least_change_taken_as_resolved": "26%"}, "mean bond length": {"bar": "missed, with an error in a change of 2.7% among films, against a bar of 2% and 22% for predicting no change", "least_change_taken_as_resolved": "4%"}, "mean coordination number": {"bar": "missed, with an error in a change of 13% (15% among films), against a bar of 10% and 69% for predicting no change", "least_change_taken_as_resolved": "17%"}}}, "atoms_in_the_cell": {"Al": 32, "Hf": 7, "O": 62}, "density_g_per_cm3": 4.67, "youngs_modulus_gpa": 171.058, "mean_coordination": 5.0, "mean_bond_length_angstrom": 1.885, "formation_energy_ev_per_atom": -3.338, "bulk_modulus_gpa": 134.589, "shear_modulus_gpa": 66.396, "failures": [], "structure_from_the_learned_potential": {"cubic_cell_side_angstrom": 10.33, "positions_angstrom": {"Al": [[7.077, 8.867, 1.697], [3.029, 4.634, 8.275], [9.08, 6.795, 5.264], [3.395, 7.443, 6.87], [5.265, 10.084, 3.286], [2.321, 8.983, 4.536], [0.142, 8.938, 0.993], [3.115, 1.694, 9.647], [1.449, 6.295, 0.191], [3.528, 8.072, 2.23], [0.02, 1.268, 1.718], [0.266, 0.427, 8.906], [8.626, 3.549, 2.162], [0.742, 7.974, 7.713], [6.253, 6.944, 4.021], [0.729, 1.204, 4.358], [9.065, 6.404, 8.538], [1.847, 3.417, 2.046], [5.018, 10.26, 0.36], [8.729, 9.499, 6.465], [4.247, 5.95, 0.573], [1.169, 2.43, 7.318], [7.787, 1.176, 0.058], [2.725, 0.715, 2.005], [8.633, 3.103, 8.174], [2.849, 8.925, 9.663], [1.053, 6.285, 3.012], [8.834, 6.826, 1.938], [9.473, 3.596, 5.347], [8.485, 10.011, 3.858], [1.431, 5.378, 5.923], [3.762, 5.203, 3.605]], "Hf": [[6.823, 2.322, 5.0], [5.416, 9.603, 6.167], [5.523, 2.458, 8.135], [5.89, 5.524, 6.675], [6.429, 8.165, 8.843], [7.028, 5.339, 10.027], [5.314, 2.89, 1.786]], "O": [[1.903, 1.158, 8.405], [10.291, 3.027, 1.757], [0.284, 7.17, 1.286], [1.632, 4.16, 7.266], [2.824, 7.633, 0.602], [8.78, 4.65, 8.975], [7.468, 2.46, 1.246], [1.521, 5.163, 1.683], [8.201, 3.231, 6.485], [3.61, 3.762, 2.602], [5.008, 1.665, 10.044], [4.631, 1.018, 2.073], [4.187, 6.399, 2.321], [8.562, 3.285, 3.92], [2.071, 5.206, 4.269], [5.55, 6.787, 10.073], [10.047, 2.115, 8.253], [9.435, 7.362, 7.035], [5.703, 8.588, 4.341], [0.52, 2.448, 5.617], [3.357, 9.685, 3.187], [2.099, 7.665, 3.35], [4.988, 5.828, 4.694], [3.767, 5.65, 7.067], [7.117, 7.218, 2.487], [5.229, 7.624, 7.139], [2.897, 5.396, 9.827], [3.596, 3.031, 8.535], [9.528, 0.759, 0.162], [9.698, 6.453, 3.529], [8.31, 5.121, 1.423], [7.25, 6.418, 8.0], [4.701, 9.142, 9.295], [7.439, 1.997, 8.862], [10.125, 9.698, 7.544], [6.898, 9.922, 0.135], [4.973, 0.795, 7.314], [1.121, 10.05, 5.057], [5.437, 0.799, 4.744], [6.115, 3.299, 3.46], [7.357, 6.263, 5.272], [8.09, 0.589, 5.417], [7.191, 9.31, 7.338], [5.644, 3.409, 6.226], [5.39, 4.545, 0.692], [3.165, 0.058, 0.292], [3.536, 8.849, 5.78], [2.352, 2.285, 0.775], [1.101, 10.187, 1.8], [7.052, 10.232, 2.847], [0.489, 6.59, 8.994], [2.488, 8.202, 8.158], [8.165, 7.202, 10.038], [5.998, 4.425, 8.476], [8.853, 8.597, 4.896], [5.161, 8.919, 1.686], [8.9, 8.801, 1.841], [0.899, 9.236, 9.74], [10.02, 5.199, 5.699], [1.634, 7.087, 6.248], [9.639, 0.888, 3.298], [1.838, 1.882, 3.157]]}}, "structure_relaxed_by_dft": {"cubic_cell_side_angstrom": 10.335, "positions_angstrom": {"Al": [[7.08, 8.871, 1.703], [3.034, 4.636, 8.276], [9.085, 6.795, 5.259], [3.399, 7.447, 6.876], [5.266, 10.087, 3.287], [2.331, 8.985, 4.537], [0.149, 8.945, 1.007], [3.112, 1.692, 9.658], [1.448, 6.302, 0.186], [3.537, 8.073, 2.23], [0.023, 1.271, 1.723], [0.267, 0.423, 8.914], [8.625, 3.555, 2.165], [0.742, 7.967, 7.699], [6.255, 6.939, 4.02], [0.73, 1.204, 4.368], [9.068, 6.407, 8.533], [1.841, 3.422, 2.047], [5.018, 10.263, 0.362], [8.733, 9.502, 6.466], [4.254, 5.95, 0.567], [1.168, 2.427, 7.318], [7.79, 1.178, 0.064], [2.725, 0.717, 2.013], [8.634, 3.103, 8.18], [2.846, 8.935, 9.665], [1.05, 6.292, 2.999], [8.839, 6.836, 1.932], [9.464, 3.597, 5.349], [8.49, 10.019, 3.859], [1.424, 5.368, 5.916], [3.761, 5.203, 3.603]], "Hf": [[6.81, 2.325, 5.001], [5.433, 9.6, 6.165], [5.527, 2.472, 8.143], [5.903, 5.531, 6.68], [6.431, 8.177, 8.861], [7.039, 5.348, 10.032], [5.308, 2.89, 1.778]], "O": [[1.906, 1.16, 8.409], [10.29, 3.031, 1.767], [0.291, 7.178, 1.295], [1.64, 4.159, 7.264], [2.827, 7.64, 0.6], [8.781, 4.652, 8.976], [7.468, 2.462, 1.255], [1.519, 5.163, 1.676], [8.195, 3.235, 6.492], [3.609, 3.766, 2.59], [5.011, 1.667, 10.054], [4.633, 1.017, 2.074], [4.19, 6.396, 2.316], [8.557, 3.297, 3.92], [2.065, 5.195, 4.262], [5.551, 6.792, 10.073], [10.05, 2.11, 8.253], [9.445, 7.354, 7.024], [5.709, 8.587, 4.336], [0.506, 2.447, 5.623], [3.365, 9.687, 3.189], [2.107, 7.663, 3.356], [4.987, 5.83, 4.696], [3.783, 5.657, 7.082], [7.121, 7.221, 2.487], [5.232, 7.632, 7.156], [2.9, 5.402, 9.831], [3.604, 3.035, 8.555], [9.532, 0.763, 0.165], [9.702, 6.461, 3.528], [8.316, 5.129, 1.424], [7.257, 6.428, 8.014], [4.699, 9.155, 9.296], [7.437, 2.007, 8.882], [10.123, 9.686, 7.562], [6.9, 9.932, 0.14], [5.011, 0.809, 7.297], [1.13, 10.054, 5.063], [5.435, 0.796, 4.74], [6.11, 3.301, 3.456], [7.36, 6.268, 5.275], [8.087, 0.587, 5.423], [7.202, 9.302, 7.338], [5.64, 3.412, 6.227], [5.402, 4.55, 0.684], [3.17, 0.059, 0.3], [3.549, 8.847, 5.779], [2.341, 2.282, 0.78], [1.104, 10.193, 1.816], [7.054, 10.237, 2.852], [0.484, 6.604, 9.002], [2.483, 8.21, 8.16], [8.172, 7.21, 10.052], [6.006, 4.435, 8.475], [8.857, 8.603, 4.895], [5.167, 8.924, 1.685], [8.906, 8.808, 1.845], [0.909, 9.257, 9.763], [10.019, 5.198, 5.696], [1.642, 7.075, 6.251], [9.647, 0.888, 3.305], [1.834, 1.887, 3.165]]}}, "run_times": ["melt and quench on the learned potential PET-MAD-S 1.6 (with VASP's single points, to correct its pressure), 6 runs (101 to 104 atoms): 5,452 to 6,946 s each on 4 vCPUs (AMD EPYC).", "r²SCAN+rVV10 relaxation in VASP, 6 runs (101 to 104 atoms): 208 to 394 s each on 16 vCPUs (AMD EPYC, Intel Xeon).", "r²SCAN response to a field in VASP, 4 runs (101 to 104 atoms): 683 to 1,228 s each on 16 vCPUs (AMD EPYC, Intel Xeon).", "r²SCAN+rVV10 force constants in VASP, 4 runs (101 to 104 atoms): 457 to 746 s each on 16 vCPUs (AMD EPYC, Intel Xeon).", "r²SCAN+rVV10 elastic constants in VASP, 6 runs (101 to 104 atoms): 639 to 912 s each on 16 vCPUs (AMD EPYC, Intel Xeon).", "HSE06 levels in VASP, 4 runs (101 to 104 atoms): 165 to 255 s each on 16 vCPUs (AMD EPYC).", "r²SCAN optical spectrum in VASP, 4 runs (101 to 104 atoms): 338 to 632 s each on 16 vCPUs (AMD EPYC, Intel Xeon)."]}